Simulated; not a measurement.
{"formula": "La2ZnPtO6", "space_group": "P2_1/c", "property": "point defect", "of": {"defect": "interstitial O"}, "method": {"name": "HSE06 supercell at one k-point, with the atoms held where r²SCAN left them after a search in PBEsol, and corrected for its size", "program": "VASP 6.6.1, with our DFT code for the band gap and the permittivities, and pydefect 0.10.1 for the correction", "known_error": "This sort of defect wasn't checked systematically, but donors' levels deeper than 0.1 eV were 0.3 eV from measured ones on average, and anion vacancies' 0.5 eV."}, "notes": ["Charges from 0 to −2 were calculated, in a supercell of 80 atoms whose images lie 11.2 Å apart. There, at one mean-value k-point, away from Γ, VASP relaxed nine defect structures with PBEsol, and then, with r²SCAN, the best at each charge that the defect held. A relaxation stops, often at its first step in the second functional, once it is predicted to gain under 4 meV more in the first or 8 meV in the second, and that gain is counted. One that runs out of steps may have up to 50 meV left. The size correction (after Kumagai and Oba) uses a static permittivity of 20 to 21 by axis.", "Only its likeliest places were calculated, so a lower one may have been missed. Only the nearest neighbours are listed, so longer bonds may be left out.", "In such a compound of Pt, HSE06's gap may be too wide as well as too narrow, and the levels' depths err with it.", "The remaining notes are on the crystal's structure and ground state.", "The gap of an oxide of Zn, Cd, In or tetravalent Sn in r²SCAN is often half the real one."], "caution": "Some of these results are doubtful; see the notes after them.", "structure": {"cell": {"a": 5.591, "b": 5.7, "c": 9.703, "beta": 125.19}, "sites": [["La", "4e", 0.2607, 0.0494, 0.7495], ["Zn", "2a", 0, 0, 0], ["Pt", "2d", 0.5, 0, 0.5], ["O", "4e", 0.1648, 0.0213, 0.2525], ["O", "4e", 0.2553, 0.7037, 0.0464], ["O", "4e", 0.3462, 0.2106, 0.0475]], "relaxed_in": "r²SCAN", "starting_structure": "a calculated one from the Open Quantum Materials Database"}, "values": {"host_band_gap_eV": 3.35, "stable_charges": [0, -2], "further_charges_may_be_stable": true, "transition_levels": [{"charges": "0/-2", "above_valence_band_eV": 2.33, "below_conduction_band_eV": 1.01}]}, "ground_state": {"method": "r²SCAN", "program": "our DFT code", "energy_above_hull_meV_per_atom": 0, "magnetic_order": "none"}, "notes_on_the_results": {"notes": ["VASP then ran HSE06 on three of the defect's structures and on the perfect cell, with the atoms held. Those are the states that were stable in r²SCAN or might become so, and the hybrid hasn't tested any other charge. The valence-band top is the perfect cell's highest level, moved by r²SCAN's step from its k-point to the true top, and the gap of 3.3 eV is HSE06's by our DFT code. These values leave out spin–orbit coupling, which narrows the ground state's gap by 0.10 eV.", "As the Fermi level rises through the gap, the defect's charge goes from 0 to −2. (0/−2) lies 2.33 eV above the valence-band top and 1.01 eV below the conduction-band bottom. It takes more than one electron at once (negative U), and there the charge −1 lies 0.37 eV higher. No positive state was found to be stable in the gap.", "Counting from the valence-band top, the study from r²SCAN's energies, in the same gap, has (0/−2) at 2.19 eV.", "At a charge of −2, it has 1 Pt at 2.01 Å, 1 Zn at 2.13 Å, 2 La at 2.25 to 2.46 Å and 3 O at 2.38 to 2.42 Å, and one O atom has moved 1.3 Å away from it. At a charge of 0, it has 1 O at 1.45 Å.", "At a charge of 0, HSE06 leaves a force of 1.4 eV/Å, net of any in the perfect cell, on an atom, so that state might gain up to some tenths of an eV by relaxing.", "No run was made at a positive charge, since the search stops where PBEsol shows no level of the defect's own for more holes, so such a state isn't ruled out."]}, "run_times": {"this_property": ["Our DFT code, r²SCAN single point (20 atoms, 36 k-points): 14 s on 4 vCPUs (AMD EPYC).", "Our DFT code, HSE06 single point (20 atoms, 32 k-points): 90 s on 16 vCPUs (AMD EPYC).", "Our DFT code, r²SCAN single point with band energies (20 atoms, 72 k-points, bands at 4 k-points): 20 s on 4 vCPUs (AMD EPYC).", "Our DFT code, r²SCAN DFPT Γ-point phonons, permittivity and Born charges with their ground state (20 atoms, 75 k-points, further k-points of its own for the field's response): 84 s on 16 vCPUs (AMD EPYC).", "pydefect, finite-size charge corrections, 8 runs: 2 to 4 s each on 4 vCPUs, summing to 22 s.", "Its runs, timed or not, include those on the perfect crystal, and the semilocal search for the defect's structures."]}}